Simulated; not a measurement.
{"material": "amorphous ZrSiO₄", "defect": "Bi in place of Zr", "method": "These results are calculated by density functional theory, in the hybrid HSE06 unless a key names another functional. The film is modelled by 6 periodic cells, with no surface, which were chosen from 8 for a low energy, a wide gap and few dangling bonds. First the learned potential PET-MAD-S 1.6 quenched them from the melt at about 70 K/ps, with springs to keep hot anions from pairing. r²SCAN then aged each by keeping whichever of over 100 local disturbances lowered it, and r²SCAN+rVV10 relaxed it to zero stress. Plain r²SCAN then relaxed its atoms once more. Each site is a random Zr atom of a cell. The film only relaxes about the defect, and isn't melted or annealed with it, so an impurity that was there during growth may be bonded otherwise. Our plane-wave PAW DFT code relaxed each charge at fixed volume and spin, first in r²SCAN (500 eV) from distorted starts and from the neighbouring charges' structures, and then in HSE06 (450 eV) from the best of those, and at some sites also from the bond that two holes make in the cell with nothing added, at Γ. Spin–orbit coupling and zero-point motion are left out. Charged cells have Kumagai and Oba's correction, and vertical levels that of Gake et al., both in our own code, with the film's dielectric constants from perturbation theory in r²SCAN, at Γ in one to three of its cells. A carrier that is trapped away from the defect gets a point charge of its own, even in a neutral cell. Where such a neutral has one pair and no spin, the defect's point charge is shifted by the dipole of the ions' moves. With a distant carrier the correction is rough, and can be off by more than the error stated below.", "known_error": "In our tests, mostly on vacancies, H and main-group guests in oxides and nitrides, a site's thermodynamic level in HSE06 moved by 0.05 eV in VASP at the same structures (root mean square), by 0.2 in a cell four times as large, and by 0.2 with 60% more starts, which moved a mean of six sites by 0.1. Most hardly moved, and a few by 1 eV or more. Those starts moved HSE06's vertical levels by 0.4 eV, and formation energies in both HSE06 and r²SCAN by 0.2, apart from two sites in Si₃N₄. Where we compared them, HSE06's gaps of such cells lay from about 1.5 eV under measured ones (SiO₂ and AlN) to about 1 over (Nb₂O₅), so whether a level near an edge is in a real film's gap isn't settled.", "check_against_measurements": "In HSE06, eleven vertical levels in amorphous oxides were 0.9 eV from measured absorption, photoemission and detrapping energies (root mean square), which misses our bar of 0.6, though an absorption also has the attraction that these leave out. The error in a change was 1.2 eV, against 2.1 for predicting none. HSE06's thermodynamic levels in two silicate glasses failed against redox potentials in melts: under 80% of pairs were in order, and changes were worse than predicting none. A melt compensates each charge and these cells don't, and the errors follow the defect's charge, by about 1 eV for each unit.", "definitions": "A level is the Fermi level at which two relaxed charges are equal in energy, whatever barrier lies between them. A vertical level keeps the atoms of its first charge, and has no attraction between electron and hole. Each method's edges are its own highest filled and lowest empty levels of the same cell with nothing added. They can be tail states, and they and the film's own traps can lie on the miscoordinated atoms that a fast quench leaves. U is the level at which a charge gains an electron less that at which it loses one. It is given only at sites where every carrier is on or beside the defect, and the spin on the Bi changes in both steps with no bond between anions made or broken, so its mean needn't be the difference of the mean levels. A carrier counts as spread if under about half of it lies in a sphere of 15 atoms' volume. So small a cell can't hold a shallow, hydrogen-like state. A state with no unpaired electron is spin-restricted. Each method has its own state of each charge, which is the lowest that it found before any correction, except that one with a spread carrier has to be 0.7 eV lower to count, and one with a carrier trapped elsewhere 0.5 eV. Charges that weren't tried can be lower, as the film itself can trap further carriers. A bond is any contact within 0.45 Å of the covalent radii's sum that no third atom bridges at over 80°. But two cations, or two anions, that have two N or O neighbours in common count as bonded only if they share a filled orbital near the gap. Formation energies have the Fermi level at the method's own valence edge, and exchange atoms with rhombohedral Bi and ω-Zr. They leave out what the glass itself gained, where undoing the defect shows a gain. If the Bi held all the change, its formal valence would be the charge plus 4.", "charges_tried": ["+1", "0", "−1", "−2"], "sites": 6, "levels": [{"charges": "+1/0", "above_valence_edge_in_hse06_ev": null, "below_conduction_edge_in_hse06_ev": null, "above_valence_edge_by_site_in_hse06_ev": [1.38, 1.62, 1.96, 1.57, 1.83, null], "above_valence_edge_where_all_carriers_are_on_or_beside_the_defect_in_hse06_ev": null, "above_valence_edge_in_r2scan_ev": null, "notes_on_hse06": ["At 1 of the 6 sites a carrier lies mainly on the film's atoms beyond the defect's first neighbours at charge +1 and 0, in a trap that the film has anyway or that the defect made.", "At 1 of the 6 sites there is no value, as at charge +1 two holes may do better in the bond that they make in the cell with nothing added, which the search didn't settle."]}, {"charges": "0/−1", "above_valence_edge_in_hse06_ev": {"mean": 1.3, "standard_deviation": 0.17, "sites": 6}, "below_conduction_edge_in_hse06_ev": {"mean": 4.27, "standard_deviation": 0.17, "sites": 6}, "above_valence_edge_by_site_in_hse06_ev": [1.17, 1.09, 1.54, 1.24, 1.44, 1.33], "above_valence_edge_where_all_carriers_are_on_or_beside_the_defect_in_hse06_ev": {"mean": 1.34, "standard_deviation": 0.15, "sites": 5}, "above_valence_edge_in_r2scan_ev": {"mean": 0.64, "standard_deviation": 0.18, "sites": 6}, "notes_on_hse06": ["At 1 of the 6 sites a carrier lies mainly on the film's atoms beyond the defect's first neighbours at charge 0, in a trap that the film has anyway or that the defect made."]}, {"charges": "−1/−2", "above_valence_edge_in_hse06_ev": {"mean": 5.03, "standard_deviation": 0.28, "sites": 6}, "below_conduction_edge_in_hse06_ev": {"mean": 0.54, "standard_deviation": 0.2, "sites": 6}, "above_valence_edge_by_site_in_hse06_ev": [5.04, 4.87, 5.35, 4.59, 5.31, 5.01], "above_valence_edge_in_r2scan_ev": {"mean": 4.17, "standard_deviation": 0.25, "sites": 6}}, {"charges": "+1/−1", "above_valence_edge_in_hse06_ev": null, "below_conduction_edge_in_hse06_ev": null, "above_valence_edge_by_site_in_hse06_ev": [1.27, 1.36, 1.75, 1.41, 1.63, null], "above_valence_edge_where_all_carriers_are_on_or_beside_the_defect_in_hse06_ev": null, "above_valence_edge_in_r2scan_ev": null, "notes_on_hse06": ["At 1 of the 6 sites a carrier lies mainly on the film's atoms beyond the defect's first neighbours at charge +1, in a trap that the film has anyway or that the defect made.", "At 1 of the 6 sites there is no value, as at charge +1 two holes may do better in the bond that they make in the cell with nothing added, which the search didn't settle."]}], "vertical_levels": [{"from_charge": "+1", "to_charge": "0", "above_valence_edge_in_hse06_ev": null, "below_conduction_edge_in_hse06_ev": null, "above_valence_edge_by_site_in_hse06_ev": [2.9, null, 3.49, 3.38, 3.38, null], "notes_on_hse06": ["At 2 of the 6 sites there is no value, as a carrier lay away from the defect, the orbital nearest the gap wasn't the defect's, the changed state wasn't found on it, a calculation failed, or a relaxed state is in doubt. Any mean leaves such sites out."]}, {"from_charge": "0", "to_charge": "+1", "above_valence_edge_in_hse06_ev": {"mean": 0.12, "standard_deviation": 0.24, "sites": 5}, "below_conduction_edge_in_hse06_ev": {"mean": 5.46, "standard_deviation": 0.3, "sites": 5}, "above_valence_edge_by_site_in_hse06_ev": [0.11, null, 0.49, 0.14, 0.03, -0.16], "notes_on_hse06": ["At 1 of the 6 sites there is no value, as a carrier lay away from the defect, the orbital nearest the gap wasn't the defect's, the changed state wasn't found on it, a calculation failed, or a relaxed state is in doubt. Any mean leaves such sites out.", "At 1 of the 6 sites it lies within the valence band."]}, {"from_charge": "0", "to_charge": "−1", "above_valence_edge_in_hse06_ev": {"mean": 2.66, "standard_deviation": 0.3, "sites": 5}, "below_conduction_edge_in_hse06_ev": {"mean": 2.92, "standard_deviation": 0.31, "sites": 5}, "above_valence_edge_by_site_in_hse06_ev": [2.34, null, 3.1, 2.49, 2.79, 2.58], "notes_on_hse06": ["At 1 of the 6 sites there is no value, as a carrier lay away from the defect, the orbital nearest the gap wasn't the defect's, the changed state wasn't found on it, or a calculation failed. Any mean leaves such sites out."]}, {"from_charge": "−1", "to_charge": "0", "above_valence_edge_in_hse06_ev": {"mean": 0.19, "standard_deviation": 0.05, "sites": 5}, "below_conduction_edge_in_hse06_ev": {"mean": 5.39, "standard_deviation": 0.16, "sites": 5}, "above_valence_edge_by_site_in_hse06_ev": [0.24, null, 0.2, 0.23, 0.1, 0.2], "notes_on_hse06": ["At 1 of the 6 sites there is no value, as a carrier lay away from the defect, the orbital nearest the gap wasn't the defect's, the changed state wasn't found on it, or a calculation failed. Any mean leaves such sites out."]}, {"from_charge": "−2", "to_charge": "−1", "above_valence_edge_in_hse06_ev": {"mean": 3.25, "standard_deviation": 0.4, "sites": 6}, "below_conduction_edge_in_hse06_ev": {"mean": 2.31, "standard_deviation": 0.29, "sites": 6}, "above_valence_edge_by_site_in_hse06_ev": [3.6, 2.87, 3.56, 2.65, 3.52, 3.32]}], "u_by_charge_in_hse06_ev": {"0": null, "−1": {"mean": 3.72, "standard_deviation": 0.22, "sites": 5}}, "states_in_hse06": [{"charge": "+1", "sites_by_where_its_carriers_lie": null, "sites_where_it_is_the_lowest_of_the_charges_tried_somewhere_in_the_gap": 5, "sites_where_the_lowest_charge_is_unknown_as_one_has_no_energy": 1, "sites_by_unpaired_electrons": null, "sites_with_a_new_bond_between_anions": null, "bonds_of_the_added_Bi": null, "formation_energy_in_r2scan_ev": null}, {"charge": "0", "sites_by_where_its_carriers_lie": {"on or beside the defect": 5, "some trapped elsewhere in the film": 1}, "sites_where_it_is_the_lowest_of_the_charges_tried_somewhere_in_the_gap": 0, "sites_where_the_lowest_charge_is_unknown_as_one_has_no_energy": 1, "sites_by_unpaired_electrons": {"1": 6}, "sites_by_element_with_most_spin": {"O": 5, "Bi": 1}, "the_guests_spin_and_bonds_are_of": "the 5 of these sites with no carrier elsewhere", "spin_on_the_added_Bi_where_the_state_has_unpaired_electrons": {"mean": 0.2, "standard_deviation": 0.02, "sites": 5}, "bonds_of_the_added_Bi": {"O": {"mean_number": 5.8, "mean_length_angstrom": 2.24}}, "formation_energy_in_r2scan_ev": {"mean": 8.5, "standard_deviation": 0.22, "sites": 6}}, {"charge": "−1", "sites_by_where_its_carriers_lie": {"on or beside the defect": 6}, "sites_where_it_is_the_lowest_of_the_charges_tried_somewhere_in_the_gap": 5, "sites_where_the_lowest_charge_is_unknown_as_one_has_no_energy": 1, "sites_by_unpaired_electrons": {"0": 6}, "bonds_of_the_added_Bi": {"O": {"mean_number": 4.8, "mean_length_angstrom": 2.3}}, "formation_energy_in_r2scan_ev": {"mean": 9.14, "standard_deviation": 0.38, "sites": 6}}, {"charge": "−2", "sites_by_where_its_carriers_lie": {"on or beside the defect": 6}, "sites_where_it_is_the_lowest_of_the_charges_tried_somewhere_in_the_gap": 5, "sites_where_the_lowest_charge_is_unknown_as_one_has_no_energy": 1, "sites_by_unpaired_electrons": {"1": 6}, "sites_by_element_with_most_spin": {"Bi": 5, "Zr": 1}, "spin_on_the_added_Bi_where_the_state_has_unpaired_electrons": {"mean": 0.51, "standard_deviation": 0.13, "sites": 6}, "bonds_of_the_added_Bi": {"O": {"mean_number": 3.7, "mean_length_angstrom": 2.35}, "Zr": {"mean_number": 0.2, "mean_length_angstrom": 2.98}}, "formation_energy_in_r2scan_ev": {"mean": 13.31, "standard_deviation": 0.54, "sites": 6}}], "film": {"cells": 6, "atoms_in_a_cell": {"O": 72, "Si": 18, "Zr": 18}, "atoms_of_all_its_cells_by_number_of_bonds_in_r2scan": {"O": {"2": 202, "3": 216, "4": 14}, "Si": {"4": 105, "5": 3}, "Zr": {"5": 14, "6": 57, "7": 35, "8": 2}}, "density_in_r2scan_rvv10_g_per_cm3": 3.78, "static_dielectric_constant_in_r2scan": 10.42, "electronic_dielectric_constant_in_r2scan": 3.32, "gap_in_hse06_ev": 5.57, "gap_in_r2scan_ev": 4.33, "cells_found_to_trap_one_hole_stably_with_nothing_added_in_hse06": "6 of 6", "level_of_that_hole_above_valence_edge_in_hse06_ev": {"mean": 0.85, "standard_deviation": 0.1, "sites": 6}, "cells_found_to_trap_one_electron_stably_with_nothing_added_in_hse06": "6 of 6", "level_of_that_electron_above_valence_edge_in_hse06_ev": {"mean": 5.01, "standard_deviation": 0.16, "sites": 6}}, "run_times": ["a batch of r²SCAN relaxations in our DFT code, 138 runs (108 atoms): 12 to 901 s each on 16 vCPUs (AMD EPYC, Intel Xeon).", "a batch of HSE06 relaxations in our DFT code, 45 runs (108 atoms): 36 to 378 s each on 16 vCPUs (AMD EPYC).", "a batch of HSE06 single points in our DFT code, 6 runs (108 atoms): 34 to 327 s each on 16 vCPUs (AMD EPYC).", "a further HSE06 relaxation in our DFT code, 2 runs (108 atoms): 71 to 334 s each on 16 vCPUs (Intel Xeon).", "a further r²SCAN relaxation in our DFT code, 2 runs (108 atoms): 31 to 108 s each on 16 vCPUs (Intel Xeon)."]}